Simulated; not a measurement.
{"formula": "NbMnIr6", "space_group": "P-6m2", "property": "orbital make-up of the electronic states", "method": {"name": "r²SCAN, with Löwdin's projections of the states", "program": "our DFT code", "known_error": "In our tests on 61 crystals, our DFT code and VASP agreed within 0.05 eV on a centre and 1 point on a share nine times in ten, but another choice of orbitals often changes a share by 10 to 60% of itself, and typically moves a centre by 0.1 eV, or by 0.3 for an early metal's d and 0.7 for a metal's p."}, "notes": ["Our DFT code projects the states on free atoms' orbitals, made orthogonal by Löwdin's method, and our own script averages over energy, so counts and shares are approximate.", "A shell's centre is the mean energy of the middle 80% of its filled states, over all its element's atoms, and its marks are the means around their 10% and 90% points. Its count includes its share of the bonds, so a formally empty shell has one too.", "Energies are from the Fermi level, and states are counted down to −12 eV, or −17 for Nb 4d. A shell may have gaps between its marks, so its centre is a mean and needn't be a level. Weight in a distant band can pull a mark far out, and the centre too.", "Densities of states are of both spins, and are converged to about 5%, except beside narrow peaks and in dips. Those at the Fermi level are averaged over about 0.1 eV, so beside a steep edge they take in its tail.", "The rest of the states lies in shells that aren't named, such as most elements' outer s, or in no orbital, as between the atoms. Most metals' empty p shells aren't projected on, so their neighbours' counts and shares take in part of that weight.", "These states are calculated without spin–orbit coupling, which would split Ir 5d.", "The remaining notes are on the crystal's structure and ground state.", "r²SCAN can give a metal moments that are too large, or that the real one lacks, and can choose the wrong order."], "caution": "The crystal's structure or ground state is in some doubt; see the notes after the results.", "structure": {"cell": {"a": 5.508, "c": 4.398}, "sites": [["Nb", "1a", 0, 0, 0], ["Mn", "1d", "1/3", "2/3", 0.5], ["Ir", "3j", 0.4978, 0.5022, 0], ["Ir", "3k", 0.8297, 0.1703, 0.5]], "relaxed_in": "r²SCAN", "starting_structure": "a calculated one from the Open Quantum Materials Database"}, "values": {"filled_shells": {"Nb 4d": {"electrons_per_atom": 4.2, "centre_eV": -3.49, "lower_mark_eV": -6.6, "upper_mark_eV": -0.9}, "Mn 3d": {"electrons_per_atom": 5.6, "centre_eV": -2.73, "lower_mark_eV": -5.3, "upper_mark_eV": -0.7}, "Ir 5d": {"electrons_per_atom": 7.9, "centre_eV": -3.55, "lower_mark_eV": -6.2, "upper_mark_eV": -0.9}}, "states_at_the_fermi_level_per_eV_per_atom": 0.55, "mean_states_per_eV_per_atom_in_ranges_from_the_fermi_level": {"−1.5 to 0 eV": 0.98, "−0.3 to 0 eV": 0.76, "0 to 0.3 eV": 0.51, "0 to 1.5 eV": 0.63}, "shares_at_the_fermi_level_percent": {"Ir 5d": 73, "Mn 3d": 10, "Nb 4d": 5, "the rest": 12}, "states_at_the_fermi_level_per_eV_per_atom_of_its_element": {"Nb 4d": 0.23, "Mn 3d": 0.45, "Ir 5d": 0.53}}, "ground_state": {"method": "r²SCAN", "program": "our DFT code", "energy_above_hull_meV_per_atom": 47, "magnetic_order": "antiferromagnetic"}, "notes_on_the_results": {"notes": ["Within 1.5 eV of the Fermi level the density of states, per eV and atom and averaged over about 0.1 eV, is highest (1.21) at −1.10 eV. Within 1.5 eV of the Fermi level it is lowest (0.50) at +0.15 eV.", "The remaining notes are on the crystal's structure and ground state.", "A non-collinear magnetic order, of which none was calculated, is likely to be lower."]}, "run_times": {"this_property": ["Our DFT code, r²SCAN single point with density of states (16 atoms, 224 k-points, 1,260-point k-mesh for the density of states, spin-polarised): 4.5 min on 16 vCPUs (Intel Xeon)."]}}